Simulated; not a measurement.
{"formula": "SrTiO3", "space_group": "I4/mcm", "property": "point defect", "of": {"defect": "Ti on Sr's site"}, "method": {"name": "HSE06 supercell at one k-point, with the atoms held where r²SCAN left them after a search in PBEsol, and corrected for its size", "program": "VASP 6.6.1, with our DFT code for the band gap and the permittivities, and pydefect 0.10.1 for the correction", "known_error": "This sort of defect wasn't checked systematically, but donors' levels deeper than 0.1 eV were 0.3 eV from measured ones on average, and anion vacancies' 0.5 eV."}, "notes": ["Charges from +2 to 0 were calculated, in a supercell of 60 atoms whose images lie 9.6 Å apart. There, at one mean-value k-point, away from Γ, VASP relaxed nine defect structures with PBEsol, and then, with r²SCAN, the best at each charge that the defect held. A relaxation stops, often at its first step in the second functional, once it is predicted to gain under 4 meV more in the first or 8 meV in the second, and that gain is counted. One that runs out of steps may have up to 50 meV left. The size correction (after Kumagai and Oba) uses a static permittivity taken as over 200. In our DFT code's perturbation theory with r²SCAN a polar vibration is imaginary, at 88i cm⁻¹, so the crystal has no static permittivity of its own, and that vibration is taken as real and very soft.", "Where Ti has a partly filled d or f shell, its levels are less sure, since its structures and spins are r²SCAN's, and a hybrid too can misplace such a shell.", "In such a compound of Ti, HSE06's gap may be too wide as well as too narrow, and the levels' depths err with it.", "The remaining notes are on the crystal's structure and ground state.", "The gap in r²SCAN is typically 20 to 30% too narrow, by our tests."], "caution": "Some of these results are doubtful; see the notes after them.", "values": {"host_band_gap_eV": 3.39, "stable_charges": [2, 1, 0], "further_charges_may_be_stable": true, "transition_levels": [{"charges": "+2/+1", "above_valence_band_eV": 2.67, "below_conduction_band_eV": 0.72}, {"charges": "+1/0", "above_valence_band_eV": null, "below_conduction_band_eV": null}]}, "structure": {"cell": {"a": 5.518, "c": 7.827}, "sites": [["Sr", "4b", 0, 0.5, 0.25], ["Ti", "4c", 0, 0, 0], ["O", "4a", 0, 0, 0.25], ["O", "8h", 0.2333, 0.7333, 0]], "relaxed_in": "r²SCAN", "starting_structure": "a calculated one from the Materials Project"}, "ground_state": {"method": "r²SCAN", "program": "our DFT code", "energy_above_hull_meV_per_atom": 0, "magnetic_order": "none"}, "notes_on_the_results": {"notes": ["By its imaginary polar vibration the perfect crystal would distort at 0 K, and these numbers are for the undistorted form.", "VASP then ran HSE06 on three of the defect's structures and on the perfect cell, with the atoms held. Those are the states that were stable in r²SCAN or might become so, and the hybrid hasn't tested any other charge. The valence-band top is the perfect cell's highest level, moved by r²SCAN's step from its k-point to the true top, and the gap of 3.4 eV is HSE06's by our DFT code.", "As the Fermi level rises through the gap, the defect's charge goes from +2 to +1, then 0. (+2/+1) lies 2.67 eV above the valence-band top and 0.72 eV below the conduction-band bottom. (+1/0) isn't settled: at a charge of 0, a further electron may well be held like the one before it, but this method can't show by how much. It isn't known whether the defect can turn negative.", "Counting from the valence-band top, the study from r²SCAN's energies, in the same gap, has (+2/+1) at 2.74 eV; (+1/0) not settled. That study's energy at a charge of +1 isn't plain r²SCAN's, whose self-interaction tends to spread a carrier. The trapped electron's energy is taken from its orbital, as calculated in the same structure without that carrier.", "At a charge of +2, it has 6 O at 1.83 to 2.45 Å, where Sr had 12 O at 2.67 to 2.86 Å (of which 6 O are now 3.37 to 3.70 Å away), and lies 0.9 Å off the site. At a charge of +1, with one unpaired electron and 93% of the atoms' spin on one Ti, it has 6 O at 1.94 to 2.36 Å, where Sr had 12 O at 2.67 to 2.86 Å (of which 6 O are now 3.33 to 3.64 Å away), and lies 0.9 Å off the site.", "With self-interaction taken out, the study in r²SCAN traps an electron 0.65 eV from the conduction-band bottom, at a charge of +1. Methods can differ by half an eV or more on such a carrier, even on one structure.", "Places off the site weren't searched at a charge of +2, and so small an ion may lie lower at one. Only the nearest neighbours are listed, so longer bonds may be left out."]}, "run_times": {"this_property": ["Our DFT code, r²SCAN single point, 2 runs (10 atoms): 5 s (75 k-points) and 8 s (7×7×7 k-mesh) on 4 vCPUs (AMD EPYC).", "Our DFT code, HSE06 single point with band energies (10 atoms, 75 k-points, bands at 3 k-points): 20 s on 16 vCPUs (AMD EPYC).", "Our DFT code, r²SCAN single point with band energies (10 atoms, 6×6×6 k-mesh, bands at 4 k-points): 7 s on 4 vCPUs (AMD EPYC).", "Our DFT code, r²SCAN DFPT Γ-point phonons, permittivity and Born charges with their ground state (10 atoms, 5×5×5 k-mesh, further k-points of its own for the field's response): 16 s on 16 vCPUs (AMD EPYC).", "pydefect, finite-size charge corrections, 12 runs: 2 to 4 s each on 4 vCPUs (AMD EPYC), summing to 29 s.", "Its runs, timed or not, include those on the perfect crystal, and the semilocal search for the defect's structures."]}}